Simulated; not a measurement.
{"property": "adsorption energy", "adsorbate": "SiH3(NSi2H6)", "adsorbate_name": "trisilylamine", "adsorbate_formula": "H9NSi3", "surface": "bare Mo(110)", "series": ["Adsorption of the monoaminosilanes on bare Mo(110), changing the amino group", "Adsorption of SiH3(NSi2H6) on the close-packed faces of bare metals, changing the metal", "Adsorption of SiH3(NSi2H6) on the metals, nitrides and oxides that meet in selective deposition, changing the surface"], "definition": "The energy of the slab with one adsorbate, less those of the relaxed clean slab and the free adsorbate, so that a negative one means binding. It has no zero-point, thermal or spin–orbit term.", "method": "Plane-wave PAW DFT, with a dipole correction and Gaussian smearing of 0.2 eV, extrapolated to none. r²SCAN+rVV10 relaxed the slabs at a cutoff of 570 eV with a Γ-centred 3×3 mesh. rev-vdW-DF2 and vdW-DF2 each relaxed the lowest structure and its references again, with no search of its own (so a looser form may be lower in it) and with the slab scaled to its own lattice, at 510 eV (570 for vdW-DF2). The free adsorbate is in a box, at Γ with 0.01 eV of smearing, relaxed from a conformer that the learned potential OrbMol chose. The DFT code's cutoffs are the middle of a smooth edge, and its single points have its search for lower electronic states. The slab's runs have no spin.", "slab": "The slab was cut from the bulk crystal, with 4 atomic layers. The lowest 2 are held at the bulk's places. Its cell has 64 Mo, and one adsorbate on one side, which is 0.89 per nm².", "search": "The learned potential PET-MAD with D3 and another learned potential proposed poses from 240 starts and 48 further moves. DFT took a few steps in 6 trials, and went on to relax 3. The search was for the whole molecule, and didn't look for its reactions, whose products may lie much lower. Starts were put in contact, so a barrier may lie between the gas and a structure here.", "known_errors": "Against 16 measured energies of NH₃ and small organic molecules on Cu, Ag, Au and Pt, r²SCAN+rVV10 failed our check. It missed them by 0.22 eV on average (31% of their mean), always binding too strongly, and changes between like cases by 0.22 eV (42%). The other methods' errors in the energies were 11% in rev-vdW-DF2, 34% in vdW-DF2 and 55% in RPBE (4 cases). None of those adsorbates had Si. Against the RPA on its own structures, on Cu, Ru, Mo and TiN, r²SCAN+rVV10 bound molecules more strongly by 0.42 eV on average (44%, in 38 cases), and atoms and radicals by 0.45 eV (12%, in 17). rev-vdW-DF2 did so by 21% and 13%. In 70 random cases, two searches that were at least as thorough as this one differed by over 0.05 eV in five (by up to 1.2 eV, or about 50%), and in a sixth only one of them found a minimum with the molecule whole. So a lower structure is missed in a few per cent or more. In 25 cases, 1.3 to 2 times the area moved the energy by 0.02 eV on average (1%), and 0.19 at most. On ten metallic faces two more held layers moved CO's and O's energies by 0.06 eV on average (2%), and by 0.13 at most.", "doubts": ["Some of these results are doubtful; see the notes after them."], "adsorption_energy_eV": {"r²SCAN+rVV10": -5.99, "rev-vdW-DF2": -5.41, "vdW-DF2": null}, "why_null": {"vdW-DF2": "It didn't keep this form in that functional. It is split into H8NSi3 (bonded to the surface's Mo) and H (bonded to the surface's Mo). Within the adsorbate 1 Si–H bond opened."}, "agreement": "The 2 functionals agree on the sign. They span 0.58 eV, or 10% of r²SCAN+rVV10's value.", "lower_product_from_another_start": {"about": "So in r²SCAN+rVV10 the whole adsorbate is at best metastable. The barrier to this wasn't calculated and may be high, and other products may lie lower.", "binding": "It is split into H7NSi3 (bonded to the surface's Mo) and 2 × H (bonded to the surface's Mo). Within the adsorbate 2 Si–H bonds opened.", "energy_from_the_same_zero_eV": {"r²SCAN+rVV10": -6.94, "rev-vdW-DF2": -6.31, "vdW-DF2": -3.27}}, "in_r²SCAN+rVV10": {"geometry": {"about": "A bond here is a distance within 0.4 Å of the sum of two covalent radii, or 0.3 Å with H.", "binding": "3 of its Si are each bonded to 2 Mo of the surface; 6 of its H are each bonded to 1 Mo of the surface; its N is bonded to 1 Mo of the surface.", "bonds_to_the_surface": {"adsorbate Si (which had bonds to 3 H and 1 N) to surface Mo": {"ang": [2.52, 2.52, 2.57, 2.57, 2.67, 2.67], "bond_index_ICOBI": [0.42, 0.42, 0.37, 0.37, 0.32, 0.32]}, "adsorbate H (which had bonds to 1 Si) to surface Mo": {"ang": [1.81, 1.82, 1.82, 1.82, 1.86, 1.86], "bond_index_ICOBI": [0.33, 0.33, 0.31, 0.31, 0.27, 0.27]}, "adsorbate N (which had bonds to 3 Si) to surface Mo": {"ang": [2.27], "bond_index_ICOBI": [0.38]}}, "height_of_its_lowest_Si_over_the_outermost_Mo_ang": 2.03, "its_most_changed_bonds_free_and_adsorbed_ang": {"Si–H": [[1.484, 1.763], [1.485, 1.76], [1.484, 1.686], [1.485, 1.685]], "Si–N": [[1.733, 1.82], [1.733, 1.819], [1.733, 1.819]]}, "angles_free_and_adsorbed_deg": {"at its bonded N": [[120.0, 120.0, 120.0], [118.3, 118.4, 121.5]]}, "largest_move_in_the_slab_but_for_H_ang": {"Mo": 0.1}, "shortest_distance_to_its_periodic_images_ang": 5.44}, "parts_of_the_energy_eV": {"straining_the_slab": 0.32, "straining_the_adsorbate": 4.66, "between_its_periodic_images_without_the_slab": 0.0, "joining_the_two_in_those_shapes": -10.97}, "rVV10's_term_within_the_whole_eV": -0.78, "bader_charges_e": {"net_on_the_adsorbate's_atoms": -1.52, "at_its_closest_bonds_before_and_after": {"adsorbate H (which had bonds to 1 Si)": [-0.7, -0.52], "adsorbate N (which had bonds to 3 Si)": [-2.41, -2.27], "adsorbate Si (which had bonds to 3 H and 1 N)": [2.91, 2.07], "surface Mo": [-0.07, 0.16]}}, "dipole_of_the_free_adsorbate_debye": 0.01, "work_function_clean_and_covered_eV": [4.74, 4.56], "d_band_centre_of_the_clean_site_from_the_fermi_level_eV": {"Mo": -0.22}, "structure": {"about": "In Å, from the slab's nearest atom, with z along the outward normal.", "cell_ang": [[10.891, 0.0, 0.0], [-3.63, 10.268, 0.0], [0.0, 0.0, 28.0]], "adsorbate": ["Si 1.19 -0.81 2.07", "H 2.81 -0.44 1.88", "H 1.16 -0.29 3.47", "H -0.42 -0.14 1.76", "Si -0.64 -3.40 2.07", "N 0.99 -2.61 2.20", "Si 2.47 -3.66 2.03", "H -1.80 -2.11 1.76", "H -0.45 -5.05 1.87", "H -1.13 -3.55 3.47", "H 2.96 -4.00 3.39", "H 1.75 -5.17 1.84", "H 3.66 -2.48 1.84"], "nearest_atoms_of_the_slab": ["Mo 0.00 0.00 0.00", "Mo -1.80 -2.55 0.00", "Mo 3.74 -2.64 0.03", "Mo 1.94 -5.19 0.03", "Mo -0.84 -5.13 0.05", "Mo 2.76 -0.05 0.06", "Mo 0.97 -2.59 -0.07", "Mo -2.70 0.00 0.02", "Mo -0.85 2.55 -0.02", "Mo -4.48 -2.59 -0.02", "Mo 0.07 -7.72 -0.03", "Mo 5.50 -0.04 -0.03", "Mo 4.64 -5.19 -0.02", "Mo 1.87 2.54 -0.03", "Mo -3.58 -5.16 -0.03"]}}, "as_the_other_functionals_relaxed_it": {"rev-vdW-DF2": {"lattice_longer_by_percent": 0.1, "bond_from_its_Si_to_Mo_ang": 2.53}}, "orbital_levels_from_the_vacuum_eV": {"about": "An empty level within 1.2 eV of the vacuum is left out.", "r²SCAN+rVV10": {"free_adsorbate": {"highest_filled": -6.68}}}, "notes_on_the_results": {"doubts": ["It counts as whole, but has 2 Si–H bonds stretched by over 18%, and so has gone part of the way to a reaction."]}, "runs_below": "They are those on the slab with its adsorbate, and any that ran out of memory. The references' had like inputs, and are left out with their warnings. The first steps were stopped after six on purpose, which the DFT code can call a failure.", "run_times": ["relaxations with a learned potential, and not DFT (77 atoms): 31 s on one shared H100.", "search for poses with the learned potential PET-MAD-S 1.6.0 and D3 (77 atoms): 782 s on 16 vCPUs (AMD EPYC).", "r²SCAN+rVV10 first steps from several poses in the DFT code, 3 runs (77 atoms): 592 to 1,429 s each on 8 vCPUs (AMD EPYC, AMD EPYC 9755).", "r²SCAN+rVV10 relaxation (77 atoms): 571 s on 8 vCPUs (AMD EPYC).", "run in the DFT code that needed more memory, 2 runs: 310 to 565 s each on 8 vCPUs (AMD EPYC).", "r²SCAN+rVV10 single point (77 atoms): 799 s on 16 vCPUs (AMD EPYC).", "r²SCAN+rVV10 single point (77 atoms): 622 s on 8 vCPUs (AMD EPYC 9755).", "rev-vdW-DF2 relaxation, 2 runs (77 atoms): 293 to 380 s each on 8 vCPUs (AMD EPYC, AMD EPYC 9755).", "rev-vdW-DF2 single point, 2 runs (77 atoms): 145 to 154 s each on 8 vCPUs (AMD EPYC, AMD EPYC 9755).", "vdW-DF2 relaxation, 2 runs (77 atoms): 638 to 841 s each on 8 vCPUs (AMD EPYC, AMD EPYC 9755).", "vdW-DF2 single point, 2 runs (77 atoms): 124 to 143 s each on 16 vCPUs (AMD EPYC, AMD EPYC 9755)."]}